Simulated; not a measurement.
{"formula": "Ba4TiRe2O12", "space_group": "R-3m", "property": "a calculation that gave no result", "of": {"calculation": "magnetocrystalline anisotropy", "settings": {"functional": "r2SCAN", "self-consistent": false}}, "method": {"name": "magnetocrystalline anisotropy, for the crystal as relaxed in r²SCAN+U (U = 1.4 eV on Ti)", "program": "dft"}, "notes": ["The remaining notes are on the crystal's structure and ground state.", "The magnetic orders were compared without spin–orbit coupling, which is strong on Re, and can change which is lowest.", "r²SCAN+U can choose the wrong magnetic order, or give one to a crystal that really has none."], "caution": "The crystal's structure or ground state is in some doubt; see the notes after the results.", "structure": {"cell": {"a": 5.699, "c": 27.697}, "sites": [["Ba", "6c", 0, 0, 0.1326], ["Ba", "6c", 0, 0, 0.2906], ["Ti", "3a", 0, 0, 0], ["Re", "6c", 0, 0, 0.4185], ["O", "18h", 0.1578, 0.8422, 0.453], ["O", "18h", 0.1659, 0.8341, 0.6255]], "relaxed_in": "r²SCAN+U (U = 1.4 eV on Ti)", "starting_structure": "a calculated one from the Open Quantum Materials Database"}, "ground_state": {"method": "r²SCAN+U", "program": "dft", "energy_above_hull_meV_per_atom": 6, "magnetic_order": "ferromagnetic"}, "notes_on_the_results": {"notes": ["The anisotropy is not settled, since the spins' response to spin–orbit coupling could not be solved.", "The remaining notes are on the crystal's structure and ground state.", "The Ti and Re ions lie on a symmetry axis and, by a rough count from the net moment, may have their d level partly filled, and no run started from a Jahn–Teller distortion that alternates from ion to ion. So r²SCAN+U could have missed a gap that needs such a distortion, or an order of the orbitals or charges.", "The ground state's Fermi level lies about 0.7 eV above a gap of about 1.9 eV, with 2 electrons between them for every 19 atoms.", "The crystal comes out as a metal with its U, which suits insulators: a U favours moments, and an order of charges or orbitals that would open a gap can be missed."]}, "run_times": {"this_calculation": ["r²SCAN single point with force-theorem magnetic anisotropy, stopped by an error (19 atoms, 196 k-points, spin-polarised): 62 s on 16 vCPUs (Intel Xeon)."]}}